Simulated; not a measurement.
{"formula": "Ba2Ni3F10", "space_group": "C2/m", "property": "electronic permittivity and Born charges", "method": {"name": "HSE06 perturbation theory, with the ions held, on the structure from r²SCAN+U (U = 2.4 eV on Ni), in its magnetic order", "program": "dft", "known_error": "In our tests of HSE06 on 15 magnetic insulators, beside four in which it gave no value or didn't finish, the electronic permittivity was typically 6% from the measured one, and no crystal's mean error was much over 10%, except in two compounds of Eu, whose values were 20 and 51% too high."}, "notes": ["The indices and the reflectance, at normal incidence, hold well below the gap and above the vibrations, and the polarisability is by Clausius and Mossotti's relation. A single permittivity is a mean over directions, and the single index and the reflectance follow from the mean electronic permittivity. The principal indices are listed lowest first, and the birefringence is their spread.", "Tensors have x along a and y in the plane of a and b, and a Born tensor is that of the atom at its site's listed position, with a row for each direction of the field. An element's sites are numbered in the structure's order.", "The structure's stability wasn't tested in HSE06.", "The remaining notes are on the crystal's structure and ground state.", "In our tests on five chlorides and bromides, the gap in r²SCAN with a U was up to 1.5 eV too narrow. We have tested no fluoride, whose gap may be several eV too narrow.", "r²SCAN+U can choose the wrong magnetic order, or give one to a crystal that really has none."], "values": {"electronic_permittivity": 2.46, "refractive_index": 1.57, "principal_refractive_indices": [1.561, 1.568, 1.574], "birefringence": 0.013, "reflectance_below_the_gap": 0.049, "electronic_polarisability_Å3_per_formula_unit": 15.6, "electronic_permittivity_tensor": [[2.46, 0, 0], [0, 2.48, 0], [0, 0, 2.44]], "born_charges_e": [{"site": "Ba1", "mean": 2.68, "tensor": [[2.7, 0, -0.08], [0, 2.72, 0], [-0.1, 0, 2.61]]}, {"site": "Ba2", "mean": 2.7, "tensor": [[2.69, 0, -0.03], [0, 2.7, 0], [-0.05, 0, 2.71]]}, {"site": "Ni1", "mean": 2.11, "tensor": [[2.23, 0, -0.02], [0, 2.28, 0], [-0.03, 0, 1.82]]}, {"site": "Ni2", "mean": 2.12, "tensor": [[1.99, 0, 0.03], [0, 2.24, 0], [0.05, 0, 2.12]]}, {"site": "Ni3", "mean": 2.15, "tensor": [[2.23, 0, 0.07], [0, 2.01, 0], [0.12, 0, 2.21]]}, {"site": "F1", "mean": -1.2, "tensor": [[-1.28, 0.33, 0.03], [0.34, -1.36, -0.06], [-0.01, -0.03, -0.96]]}, {"site": "F2", "mean": -1.19, "tensor": [[-1.41, 0, -0.13], [0, -1.28, 0], [-0.14, 0, -0.88]]}, {"site": "F3", "mean": -1.1, "tensor": [[-1.01, 0, 0.15], [0, -1.25, 0], [0.14, 0, -1.04]]}, {"site": "F4", "mean": -1.2, "tensor": [[-1.03, 0, -0.05], [0, -1.1, 0], [-0.05, 0, -1.47]]}, {"site": "F5", "mean": -1.18, "tensor": [[-0.86, 0, -0.07], [0, -1.02, 0], [-0.06, 0, -1.66]]}, {"site": "F6", "mean": -1.1, "tensor": [[-0.63, 0, -0.01], [0, -1.12, 0], [0, 0, -1.55]]}, {"site": "F7", "mean": -1.16, "tensor": [[-1.45, -0.16, -0.06], [-0.14, -1.1, 0.01], [-0.05, 0.04, -0.92]]}, {"site": "F8", "mean": -1.23, "tensor": [[-1.36, 0.25, 0.12], [0.27, -1.31, -0.05], [0.12, -0.04, -1.03]]}]}, "structure": {"cell": {"a": 18.574, "b": 5.948, "c": 7.811, "beta": 111.76}, "sites": [["Ba", "4i", 0.1146, 0, 0.7213], ["Ba", "4i", 0.2181, 0, 0.3145], ["Ni", "4g", 0, 0.2465, 0], ["Ni", "4i", 0.3225, 0, 0.9811], ["Ni", "4i", 0.4258, 0, 0.5398], ["F", "4e", 0.25, 0.25, 0], ["F", "4h", 0, 0.2729, 0.5], ["F", "4i", 0.0171, 0, 0.1839], ["F", "4i", 0.2631, 0, 0.7155], ["F", "4i", 0.3669, 0, 0.2565], ["F", "4i", 0.4798, 0, 0.8155], ["F", "8j", 0.1119, 0.2408, 0.0293], ["F", "8j", 0.1492, 0.2609, 0.4741]], "relaxed_in": "r²SCAN+U (U = 2.4 eV on Ni)", "starting_structure": "a measured one from the Crystallography Open Database"}, "ground_state": {"method": "r²SCAN+U", "program": "dft", "energy_above_hull_meV_per_atom": 0, "magnetic_order": "antiferromagnetic"}, "run_times": {"this_property": ["HSE06 single point (60 atoms, 5 k-points, spin-polarised): 83 s on 16 vCPUs (AMD EPYC).", "HSE06 DFPT permittivity and Born charges with their ground state (60 atoms, 5 k-points, spin-polarised): 73 min on 32 vCPUs (AMD EPYC).", "Together these used 39 vCPU-hours."]}}